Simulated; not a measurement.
{"formula": "Ba2YInO5", "space_group": "Cmc2_1", "property": "spontaneous polarisation and its reversal", "method": {"name": "r²SCAN, by the Berry phase along a path from a relaxed non-polar structure, at 0 K", "program": "The DFT code, with our own scripts for that structure, the path, the branch and the barrier", "known_error": "In our tests on 22 ferroelectric phases, the polarisation at 0 K was typically 28% from the one measured at finite temperature and usually too high, by half or more in all five with barriers under 5 meV per atom. At worst it was 6.6 times the measured one in SrBi₂Ta₂O₉ and 3.5 times in Sn₂P₂S₆, or 1.9 and 2.3 times other published values, which we took up only after seeing those misses. No measurement tests the barrier or the field."}, "notes": ["The polarisation is the change from the reference, a non-polar structure halfway to the reversed crystal, on the one branch that the Berry phase follows over 6 points of a path from there to the crystal, which are interpolated and not relaxed. It is the charge that this route carries, and one that moves other atoms, or turns whole molecules, can give another size or the opposite sign.", "The reference was relaxed with its symmetry held, and is given with its own axes, origin and order of sites.", "The shifts of the crystal's sites run from the reference to the crystal, and are measured from the mean of the O atoms.", "The reference is the top of the path. Another route could be easier.", "The ideal field comes from the path's steepest slope of the energy against the polarisation, with the whole crystal turning over at once. Real crystals switch at far lower fields, by moving the walls between domains, if they don't break down first.", "References were sought only in the crystal's primitive cell. An antipolar order that needs a larger cell wasn't tried, and could lie far lower, even below the crystal.", "The remaining notes are on the crystal's structure and ground state.", "The gap in r²SCAN is typically 20 to 30% too narrow, by our tests."], "caution": "Some of these results are doubtful; see the notes after them.", "structure": {"cell": {"a": 3.579, "b": 14.394, "c": 11.633}, "sites": [["Ba", "4a", 0, 0.1033, 0], ["Ba", "4a", 0, 0.1434, 0.3968], ["Y", "4a", 0, 0.2171, 0.6766], ["In", "4a", 0, 0.4766, 0.2319], ["O", "4a", 0, 0.055, 0.6467], ["O", "4a", 0, 0.2782, 0.0497], ["O", "4a", 0, 0.3186, 0.2963], ["O", "4a", 0, 0.3722, 0.6927], ["O", "4a", 0, 0.4912, 0.9044]], "relaxed_in": "r²SCAN", "starting_structure": "a calculated one from the Alexandria database"}, "values": {"spontaneous_polarisation_μC_per_cm2": 44.1, "switching_barrier_upper_bound_meV_per_atom": 78.6, "polar_well_depth_upper_bound_meV_per_atom": 78.6, "ideal_switching_field_upper_bound_MV_per_cm": 29.0, "its_components_along_the_axes_μC_per_cm2": {"c": 44.1}, "quanta_between_branches_μC_per_cm2": {"c": 62.2}, "shifts_along_the_polarisation_Å": {"Ba1": 0.61, "Ba2": 0.1, "Y": 0.1, "In": 0.74, "O1": -0.25, "O2": 0.16, "O3": -0.04, "O4": 0.29, "O5": -0.16}, "reference_band_gap_eV": 1.5, "reference_energy_above_the_crystal_meV_per_atom": 78.6, "reference_structure": {"space_group": "Cmcm", "cell": {"a": 3.584, "b": 15.465, "c": 10.668}, "sites": [["Ba", "8f", 0, 0.3749, 0.03], ["Y", "4c", 0, 0.7268, 0.25], ["In", "4c", 0, 0.0089, 0.25], ["O", "4a", 0, 0, 0], ["O", "4c", 0, 0.5718, 0.25], ["O", "4c", 0, 0.8753, 0.25], ["O", "8f", 0, 0.2134, 0.118]]}}, "ground_state": {"method": "r²SCAN", "program": "dft", "energy_above_hull_meV_per_atom": 41, "magnetic_order": "none"}, "notes_on_the_results": {"notes": ["The path has a gap at every point that was calculated.", "The search went on to far references, which take a large shear, or a shift of over 1.2 Å for some atom or 0.56 Å as a root mean square. Their paths' values are printed only for comparison, since a real crystal may well not switch by so long a route.", "A far one, in space group Cccm, lies 180 meV per atom above the crystal. Its unrelaxed path's barrier is 180 meV per atom, and it carries 44.1 μC/cm².", "A far one, in space group C2/c, lies 280 meV per atom above the crystal. Its unrelaxed path's barrier is 374 meV per atom, and it carries 80.3 μC/cm²."]}, "run_times": {"this_property": ["r²SCAN relaxation, 7 runs (18 atoms): from 9 s (40 k-points, 2 steps) to 23 s (45 k-points, 5 steps) on 16 vCPUs, summing to 1.7 min.", "r²SCAN single point (18 atoms, 144 k-points): 20 s on 4 vCPUs (AMD EPYC).", "r²SCAN single point (18 atoms, 144 k-points): 12 s on 16 vCPUs (AMD EPYC).", "r²SCAN single point with band energies, 4 runs (18 atoms): from 11 s (45 k-points, bands at 49 k-points) to 13 s (40 k-points, bands at 66 k-points) on 16 vCPUs (AMD EPYC), summing to 47 s.", "r²SCAN single point with band energies, 3 runs (18 atoms): from 12 s (40 k-points, bands at 11 k-points) to 16 s (45 k-points, bands at 15 k-points) on 4 vCPUs (AMD EPYC), summing to 41 s.", "r²SCAN single point with Berry-phase polarisation, 26 runs (18 atoms, 192 k-points): 12 to 23 s each on 16 vCPUs (AMD EPYC), summing to 7.9 min.", "The learned potential PET-OMat, screening of polarisation-switching paths (18 atoms, 2 paths): 20 s on 4 vCPUs (AMD EPYC).", "Together these used 2.9 vCPU-hours."]}}